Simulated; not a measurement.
{"material": "amorphous Al₀.₅Si₀.₅O₀.₃₉N₀.₉₁ on Si", "family": "amorphous insulators on silicon, germanium and other cubic channels", "design": {"channel": "Si", "host": "Si", "guest": "Al", "share": 0.5, "nitrogen": 0.7}, "what": "one periodic stack of amorphous Al₀.₅Si₀.₅O₀.₃₉N₀.₉₁ and Si(001), with two interfaces", "formula": "Al34N70O30Si122", "method": "A stack is periodic, with two abrupt interfaces on Si(001), and has no native oxide, interlayer, hydrogen or fixed charge. The insulator has just enough extra anions to take the electrons of the faces' cut bonds. The insulator was melted and quenched between the faces by the learned potential PET-MAD, with every mass set to 25 u, under restraints that keep the channel whole, its back bonds free of anions, the anions apart and the film unpolarised. Then r²SCAN relaxed it for up to about eight steps at one k-point, with the channel's inner planes held, and lined up the two sides by the potentials at their atoms. The insulator's edges are medians over 6 cells of the glass alone, which PET-MAD quenched and r²SCAN relaxed. They are from PBE0 with 1/ε∞ of exact exchange, in one snapshot of PET-MAD's zero-point and 300 K vibrations. The channel's edges are HSE06's at r²SCAN's lattice, with the valence edge raised as spin–orbit coupling raises r²SCAN's. The code is our DFT code, but for the channel's lattice and spin–orbit shift and the glass's ε∞, which are VASP's.", "check_against_measurements": {"summary": "This method failed its check, against internal photoemission from one group on 12 channels and photoemission from seven groups on silicon. Between channels, a change in the insulator's conduction edge over the channel's valence edge was 0.68 eV off (root mean square), where 0.5 was allowed and predicting no change gives 0.70. A change of insulator was 0.69 eV off for electrons, against 0.64, and 0.87 for holes, against 0.92. Without silica, both were about twice as far off as predicting no change. Against internal photoemission, the conduction edges of insulators other than silica lay 0.5 eV too low on silicon, on average, and 0.5 eV too high on germanium. Barriers for holes were 0.7 eV too high on average, and Al₂O₃'s and HfO₂'s on silicon 0.9 to 2.3 eV too high. Nine of the alloy channels weren't compared, SiGe among them. The channel's gap, which the barrier for electrons subtracts, is unchecked, as are the density, the permittivity and the bonds.", "properties": {}}, "caveats": ["The potential feels no long-range field, and it sets where the ions near the interface end up, and so the interface's dipole. Melting eight pairs again in r²SCAN moved their mean barriers by up to 0.7 eV, and the standard errors leave that out.", "A stack has a gap if r²SCAN gives it over 0.3 eV at its one k-point. The others are averaged in, and the mean is unsound if they are the majority.", "By our own rule, a cell is partly crystallised if its cations' strongest Bragg peak is over half a perfect crystal's. Glassy ones have 0.15 to 0.4 of it, and some lie between.", "The hybrid's gaps of these glasses can miss those of real films by about 2 eV either way. Silica's is 9.9 eV against a measured 8.9 (Afanas'ev and Stesmans, 2000)."], "against_photoemission": "This very pair wasn't compared. In the check's AlN on Si, the insulator's conduction edge over the channel's valence edge is 1.70 eV below one group's measured value, and the barrier for holes is 0.53 eV below what follows from that group's gap of the insulator. Nitrogen moves the valence edge, and this design may miss by another amount.", "this_stack": {"electron_barrier_ev": 2.144, "hole_barrier_ev": 1.649, "r2scan_gap_at_one_k_point_ev": 0.23}, "mean_of_all_stacks": {"electron_barrier_ev": 1.437, "hole_barrier_ev": 2.355, "percent_with_a_gap": 50.0}, "partly_crystallised": false, "strongest_bragg_peak_of_the_cations": 0.197, "mean_atom_of_the_channel_faces": {"bonds_to_insulator_anions": 1.938, "bonds_to_insulator_cations": 0.438, "bonds_along_the_face": 0.0, "share_with_under_four_bonds": 0.062}, "largest_force_left_ev_angstrom": 0.069, "quench_ps": 13.8, "structure_from_learned_potential": {"lattice_angstrom": [[10.88, 0.0, 0.0], [0.0, 10.88, 0.0], [0.0, 0.0, 32.832]], "sites_fractional": [["Si", 0.9907, 0.9954, 0.4155], ["Si", 0.2924, 0.274, 0.4183], ["Si", 0.0812, 0.5161, 0.4232], ["Si", 0.2898, 0.8027, 0.4133], ["Si", 0.5117, 0.0031, 0.409], ["Si", 0.6954, 0.236, 0.4146], ["Si", 0.4735, 0.5076, 0.4131], ["Si", 0.7859, 0.7787, 0.4215], ["Si", 0.1408, 0.3703, 0.3755], ["Si", 0.3839, 0.1312, 0.3715], ["Si", 0.1312, 0.8895, 0.3731], ["Si", 0.3664, 0.6388, 0.3704], ["Si", 0.6102, 0.3852, 0.3714], ["Si", 0.868, 0.1366, 0.3767], ["Si", 0.6384, 0.8666, 0.373], ["Si", 0.8966, 0.6229, 0.3836], ["Si", 0.0001, 0.2526, 0.334], ["Si", 0.2535, 0.0086, 0.3309], ["Si", 0.0059, 0.7503, 0.3348], ["Si", 0.2487, 0.5031, 0.3308], ["Si", 0.5016, 0.2546, 0.3291], ["Si", 0.7545, 0.0038, 0.3324], ["Si", 0.5051, 0.7516, 0.331], ["Si", 0.7579, 0.5044, 0.3357], ["Si", 0.125, 0.125, 0.2899], ["Si", 0.375, 0.375, 0.2899], ["Si", 0.125, 0.625, 0.2899], ["Si", 0.375, 0.875, 0.2899], ["Si", 0.625, 0.125, 0.2899], ["Si", 0.875, 0.375, 0.2899], ["Si", 0.625, 0.625, 0.2899], ["Si", 0.875, 0.875, 0.2899], ["Si", 0.0, 0.0, 0.2485], ["Si", 0.25, 0.25, 0.2485], ["Si", 0.0, 0.5, 0.2485], ["Si", 0.25, 0.75, 0.2485], ["Si", 0.5, 0.0, 0.2485], ["Si", 0.75, 0.25, 0.2485], ["Si", 0.5, 0.5, 0.2485], ["Si", 0.75, 0.75, 0.2485], ["Si", 0.125, 0.375, 0.2071], ["Si", 0.375, 0.125, 0.2071], ["Si", 0.125, 0.875, 0.2071], ["Si", 0.375, 0.625, 0.2071], ["Si", 0.625, 0.375, 0.2071], ["Si", 0.875, 0.125, 0.2071], ["Si", 0.625, 0.875, 0.2071], ["Si", 0.875, 0.625, 0.2071], ["Si", 0.0, 0.25, 0.1657], ["Si", 0.25, 0.0, 0.1657], ["Si", 0.0, 0.75, 0.1657], ["Si", 0.25, 0.5, 0.1657], ["Si", 0.5, 0.25, 0.1657], ["Si", 0.75, 0.0, 0.1657], ["Si", 0.5, 0.75, 0.1657], ["Si", 0.75, 0.5, 0.1657], ["Si", 0.125, 0.125, 0.1243], ["Si", 0.375, 0.375, 0.1243], ["Si", 0.125, 0.625, 0.1243], ["Si", 0.375, 0.875, 0.1243], ["Si", 0.625, 0.125, 0.1243], ["Si", 0.875, 0.375, 0.1243], ["Si", 0.625, 0.625, 0.1243], ["Si", 0.875, 0.875, 0.1243], ["Si", 0.9969, 0.0076, 0.0821], ["Si", 0.2459, 0.2533, 0.0822], ["Si", 0.0003, 0.5034, 0.0819], ["Si", 0.2449, 0.7547, 0.0822], ["Si", 0.502, 0.0029, 0.0822], ["Si", 0.7542, 0.244, 0.0822], ["Si", 0.5032, 0.5001, 0.0831], ["Si", 0.7473, 0.7509, 0.0814], ["Si", 0.1229, 0.3796, 0.0388], ["Si", 0.3806, 0.1363, 0.0426], ["Si", 0.1223, 0.8885, 0.0409], ["Si", 0.3803, 0.6324, 0.0435], ["Si", 0.6336, 0.3743, 0.0434], ["Si", 0.883, 0.1336, 0.036], ["Si", 0.6251, 0.8796, 0.0384], ["Si", 0.8769, 0.6292, 0.0402], ["Si", 0.9832, 0.2889, 0.9906], ["Si", 0.2693, 0.0013, 0.0014], ["Si", 0.9833, 0.7764, 0.9996], ["Si", 0.2735, 0.4923, 0.0032], ["Si", 0.4989, 0.269, 0.9995], ["Si", 0.7758, 0.9812, 0.9975], ["Si", 0.4713, 0.7793, 0.9992], ["Si", 0.7693, 0.4805, 0.0007], ["Al", 0.647, 0.1518, 0.4841], ["O", 0.3346, 0.6131, 0.6252], ["Si", 0.3579, 0.8551, 0.7272], ["N", 0.7792, 0.5469, 0.7643], ["O", 0.6584, 0.5412, 0.4974], ["O", 0.2564, 0.7997, 0.9086], ["N", 0.5195, 0.6371, 0.5699], ["Si", 0.7028, 0.3613, 0.5876], ["Al", 0.3553, 0.58, 0.5614], ["O", 0.7619, 0.6995, 0.5572], ["O", 0.4858, 0.4993, 0.9208], ["Al", 0.1068, 0.119, 0.9221], ["Al", 0.0224, 0.8556, 0.6371], ["Si", 0.5215, 0.0007, 0.8618], ["Al", 0.6468, 0.5698, 0.7985], ["N", 0.1073, 0.7164, 0.6566], ["N", 0.5729, 0.8474, 0.8507], ["Al", 0.4652, 0.7115, 0.6247], ["Al", 0.8858, 0.6596, 0.7935], ["Si", 0.2145, 0.7593, 0.8598], ["N", 0.5383, 0.1596, 0.6719], ["N", 0.0369, 0.0384, 0.4628], ["N", 0.0301, 0.2634, 0.941], ["N", 0.5374, 0.2108, 0.9542], ["Si", 0.0222, 0.4903, 0.5159], ["N", 0.444, 0.0941, 0.5931], ["Si", 0.1619, 0.0546, 0.7352], ["Si", 0.3614, 0.4318, 0.935], ["Al", 0.6641, 0.1595, 0.9192], ["Si", 0.7417, 0.4167, 0.4941], ["O", 0.3208, 0.2914, 0.8247], ["Si", 0.0499, 0.4046, 0.8027], ["Al", 0.3354, 0.9226, 0.9317], ["Al", 0.3881, 0.0942, 0.5394], ["N", 0.6713, 0.3086, 0.7478], ["Si", 0.4446, 0.8362, 0.8181], ["Si", 0.0028, 0.9932, 0.5682], ["O", 0.8466, 0.8272, 0.6214], ["Si", 0.5192, 0.7935, 0.5519], ["N", 0.2513, 0.6932, 0.544], ["N", 0.621, 0.905, 0.5703], ["Si", 0.9002, 0.0579, 0.7014], ["Al", 0.1936, 0.2149, 0.6511], ["N", 0.8249, 0.8582, 0.8842], ["Si", 0.8982, 0.3436, 0.9215], ["Si", 0.3676, 0.8532, 0.482], ["Al", 0.5184, 0.3709, 0.7592], ["N", 0.9982, 0.6441, 0.5108], ["O", 0.8328, 0.2988, 0.6], ["Si", 0.25, 0.6562, 0.6653], ["Al", 0.7948, 0.1414, 0.8539], ["N", 0.8024, 0.2439, 0.8988], ["N", 0.4041, 0.9875, 0.8241], ["N", 0.4012, 0.9115, 0.4333], ["Al", 0.1279, 0.7993, 0.7768], ["Si", 0.6684, 0.6328, 0.5887], ["Si", 0.5557, 0.9834, 0.6709], ["N", 0.395, 0.2665, 0.7476], ["N", 0.2338, 0.2434, 0.4665], ["Si", 0.46, 0.2158, 0.6241], ["N", 0.0888, 0.409, 0.5556], ["Si", 0.2791, 0.3913, 0.4818], ["Si", 0.9939, 0.6112, 0.6664], ["Si", 0.7494, 0.7752, 0.658], ["O", 0.3859, 0.3825, 0.9856], ["O", 0.2458, 0.5329, 0.6939], ["O", 0.3517, 0.7611, 0.6845], ["N", 0.2067, 0.6522, 0.7631], ["O", 0.8871, 0.4264, 0.5046], ["O", 0.7912, 0.0891, 0.4965], ["Si", 0.7722, 0.5419, 0.8672], ["Al", 0.2406, 0.0335, 0.8275], ["Al", 0.9746, 0.9328, 0.8583], ["Si", 0.9236, 0.0293, 0.4993], ["N", 0.113, 0.3854, 0.8529], ["Si", 0.2695, 0.2768, 0.7774], ["O", 0.667, 0.5459, 0.9724], ["Al", 0.6999, 0.1954, 0.708], ["N", 0.9329, 0.3039, 0.7929], ["Si", 0.0381, 0.5244, 0.8638], ["Al", 0.8516, 0.947, 0.7745], ["Al", 0.9989, 0.1518, 0.7878], ["N", 0.3427, 0.7249, 0.8326], ["N", 0.9037, 0.4837, 0.8915], ["Si", 0.7033, 0.7716, 0.867], ["N", 0.0462, 0.2405, 0.6271], ["O", 0.7186, 0.8588, 0.7752], ["N", 0.834, 0.1726, 0.6728], ["O", 0.7787, 0.0561, 0.7344], ["O", 0.2477, 0.1789, 0.5426], ["Si", 0.9017, 0.1758, 0.626], ["N", 0.1669, 0.3955, 0.7661], ["N", 0.2522, 0.7596, 0.4616], ["Al", 0.2363, 0.3199, 0.5681], ["N", 0.461, 0.9741, 0.7146], ["N", 0.2352, 0.1267, 0.6957], ["Al", 0.862, 0.7398, 0.5154], ["O", 0.7482, 0.0285, 0.9481], ["N", 0.9964, 0.0005, 0.9096], ["O", 0.9776, 0.5155, 0.6297], ["N", 0.763, 0.6688, 0.8316], ["O", 0.5166, 0.7217, 0.9551], ["N", 0.3178, 0.2888, 0.6215], ["N", 0.5019, 0.7784, 0.5009], ["Al", 0.5053, 0.3245, 0.5346], ["N", 0.1123, 0.9151, 0.5925], ["O", 0.5648, 0.3108, 0.5997], ["N", 0.3038, 0.9579, 0.517], ["N", 0.9949, 0.5484, 0.8139], ["O", 0.6746, 0.3577, 0.5383], ["Al", 0.3665, 0.6352, 0.7841], ["N", 0.5105, 0.1759, 0.5139], ["N", 0.8629, 0.3841, 0.9735], ["O", 0.0637, 0.7083, 0.9659], ["N", 0.6689, 0.8825, 0.6874], ["N", 0.3742, 0.4055, 0.4388], ["N", 0.4946, 0.5229, 0.7814], ["N", 0.6095, 0.1075, 0.4309], ["N", 0.1236, 0.6435, 0.8795], ["N", 0.7083, 0.3057, 0.4613], ["O", 0.7221, 0.4991, 0.601], ["Si", 0.5093, 0.96, 0.6035], ["N", 0.5452, 0.6264, 0.4327], ["Si", 0.1556, 0.529, 0.7354], ["N", 0.3623, 0.8812, 0.9853], ["N", 0.0037, 0.0627, 0.7402], ["Al", 0.4017, 0.1421, 0.711], ["Si", 0.8682, 0.9335, 0.9274], ["N", 0.9024, 0.0458, 0.8206], ["Al", 0.2492, 0.8507, 0.5641], ["N", 0.3544, 0.4175, 0.5325], ["N", 0.3203, 0.3084, 0.9079], ["N", 0.638, 0.1015, 0.8657], ["N", 0.8825, 0.0526, 0.5955], ["O", 0.7123, 0.4417, 0.8329], ["N", 0.8756, 0.8719, 0.9769], ["Si", 0.2335, 0.2931, 0.865], ["Al", 0.602, 0.8701, 0.7405], ["N", 0.4078, 0.8421, 0.5902], ["N", 0.8495, 0.6741, 0.6793], ["N", 0.2185, 0.9081, 0.7436], ["N", 0.458, 0.7887, 0.7646], ["N", 0.9065, 0.9028, 0.5333], ["Al", 0.786, 0.3787, 0.7826], ["O", 0.9578, 0.8026, 0.7769], ["N", 0.4397, 0.0173, 0.9049], ["Al", 0.1695, 0.1093, 0.4971], ["N", 0.1352, 0.8805, 0.8345], ["Al", 0.7872, 0.9157, 0.5778], ["O", 0.0306, 0.0982, 0.5323], ["Al", 0.1614, 0.6731, 0.4982], ["Al", 0.1733, 0.6656, 0.9318], ["Si", 0.6094, 0.6741, 0.4752], ["O", 0.9664, 0.9545, 0.6743], ["Al", 0.0015, 0.3857, 0.6023], ["N", 0.6316, 0.7029, 0.6338], ["Al", 0.3895, 0.1594, 0.9285], ["N", 0.2557, 0.5346, 0.9532], ["N", 0.1435, 0.4901, 0.4754], ["Si", 0.5851, 0.6019, 0.936], ["N", 0.1818, 0.1377, 0.7835], ["N", 0.2444, 0.0683, 0.9534], ["Al", 0.8505, 0.5613, 0.7181], ["N", 0.0127, 0.5351, 0.713], ["N", 0.6767, 0.6356, 0.8969], ["O", 0.1864, 0.1426, 0.8702], ["O", 0.8911, 0.8852, 0.4252], ["N", 0.7484, 0.749, 0.4707]]}, "structure_after_r2scan": {"lattice_angstrom": [[10.88, 0.0, 0.0], [0.0, 10.88, 0.0], [0.0, 0.0, 32.832]], "sites_fractional": [["Si", 0.9852, 0.9881, 0.4158], ["Si", 0.2879, 0.2614, 0.4184], ["Si", 0.0644, 0.4912, 0.4257], ["Si", 0.2858, 0.7934, 0.4135], ["Si", 0.5079, 0.9917, 0.4092], ["Si", 0.6902, 0.2262, 0.4152], ["Si", 0.4687, 0.4945, 0.4143], ["Si", 0.7819, 0.7702, 0.4215], ["Si", 0.1411, 0.3607, 0.375], ["Si", 0.3814, 0.1229, 0.372], ["Si", 0.1295, 0.8853, 0.373], ["Si", 0.3657, 0.6346, 0.3698], ["Si", 0.6094, 0.3788, 0.3713], ["Si", 0.8651, 0.1314, 0.3763], ["Si", 0.6371, 0.8596, 0.3731], ["Si", 0.8924, 0.6192, 0.3827], ["Si", 0.9963, 0.2489, 0.3337], ["Si", 0.251, 0.0051, 0.3309], ["Si", 0.005, 0.7477, 0.3346], ["Si", 0.2471, 0.5, 0.3313], ["Si", 0.498, 0.2496, 0.3298], ["Si", 0.7507, 0.9994, 0.3327], ["Si", 0.5033, 0.7489, 0.331], ["Si", 0.7554, 0.5002, 0.3355], ["Si", 0.125, 0.125, 0.2899], ["Si", 0.375, 0.375, 0.2899], ["Si", 0.125, 0.625, 0.2899], ["Si", 0.375, 0.875, 0.2899], ["Si", 0.625, 0.125, 0.2899], ["Si", 0.875, 0.375, 0.2899], ["Si", 0.625, 0.625, 0.2899], ["Si", 0.875, 0.875, 0.2899], ["Si", 0.0, 0.0, 0.2485], ["Si", 0.25, 0.25, 0.2485], ["Si", 0.0, 0.5, 0.2485], ["Si", 0.25, 0.75, 0.2485], ["Si", 0.5, 0.0, 0.2485], ["Si", 0.75, 0.25, 0.2485], ["Si", 0.5, 0.5, 0.2485], ["Si", 0.75, 0.75, 0.2485], ["Si", 0.125, 0.375, 0.2071], ["Si", 0.375, 0.125, 0.2071], ["Si", 0.125, 0.875, 0.2071], ["Si", 0.375, 0.625, 0.2071], ["Si", 0.625, 0.375, 0.2071], ["Si", 0.875, 0.125, 0.2071], ["Si", 0.625, 0.875, 0.2071], ["Si", 0.875, 0.625, 0.2071], ["Si", 0.0, 0.25, 0.1657], ["Si", 0.25, 0.0, 0.1657], ["Si", 0.0, 0.75, 0.1657], ["Si", 0.25, 0.5, 0.1657], ["Si", 0.5, 0.25, 0.1657], ["Si", 0.75, 0.0, 0.1657], ["Si", 0.5, 0.75, 0.1657], ["Si", 0.75, 0.5, 0.1657], ["Si", 0.125, 0.125, 0.1243], ["Si", 0.375, 0.375, 0.1243], ["Si", 0.125, 0.625, 0.1243], ["Si", 0.375, 0.875, 0.1243], ["Si", 0.625, 0.125, 0.1243], ["Si", 0.875, 0.375, 0.1243], ["Si", 0.625, 0.625, 0.1243], ["Si", 0.875, 0.875, 0.1243], ["Si", 0.997, 0.0054, 0.0823], ["Si", 0.2462, 0.2515, 0.0825], ["Si", 0.9998, 0.5018, 0.0821], ["Si", 0.2459, 0.7526, 0.0824], ["Si", 0.5019, 0.001, 0.0824], ["Si", 0.7544, 0.2423, 0.0826], ["Si", 0.5034, 0.4981, 0.0833], ["Si", 0.7475, 0.7492, 0.0815], ["Si", 0.1191, 0.3734, 0.0391], ["Si", 0.3767, 0.1299, 0.0427], ["Si", 0.1197, 0.8825, 0.0413], ["Si", 0.3782, 0.6265, 0.0432], ["Si", 0.6295, 0.3678, 0.0436], ["Si", 0.8795, 0.1279, 0.036], ["Si", 0.6214, 0.8744, 0.0385], ["Si", 0.8731, 0.6233, 0.04], ["Si", 0.9793, 0.28, 0.9911], ["Si", 0.2657, 0.9927, 0.0019], ["Si", 0.9811, 0.7692, 0.0005], ["Si", 0.27, 0.4844, 0.0039], ["Si", 0.4948, 0.2607, 0.9999], ["Si", 0.7722, 0.974, 0.9982], ["Si", 0.4688, 0.7716, 0.9992], ["Si", 0.7652, 0.4723, 0.0012], ["Al", 0.6415, 0.1411, 0.4845], ["O", 0.3284, 0.5947, 0.6242], ["Si", 0.3531, 0.8366, 0.7273], ["N", 0.775, 0.5306, 0.7648], ["O", 0.6554, 0.5302, 0.4972], ["O", 0.2519, 0.7872, 0.9089], ["N", 0.5127, 0.6201, 0.57], ["Si", 0.6955, 0.3447, 0.5876], ["Al", 0.3473, 0.5647, 0.5631], ["O", 0.7547, 0.6847, 0.5573], ["O", 0.4799, 0.4891, 0.9219], ["Al", 0.1002, 0.1074, 0.9227], ["Al", 0.0159, 0.8371, 0.6373], ["Si", 0.5163, 0.9872, 0.8623], ["Al", 0.6426, 0.5547, 0.7991], ["N", 0.1016, 0.6979, 0.6561], ["N", 0.5685, 0.8341, 0.8505], ["Al", 0.4579, 0.6963, 0.6266], ["Al", 0.8813, 0.6433, 0.7937], ["Si", 0.2102, 0.7454, 0.8604], ["N", 0.5293, 0.1436, 0.671], ["N", 0.0312, 0.0272, 0.4633], ["N", 0.0247, 0.2519, 0.9415], ["N", 0.5317, 0.2016, 0.9544], ["Si", 0.0152, 0.4765, 0.5171], ["N", 0.439, 0.0778, 0.5926], ["Si", 0.1569, 0.0365, 0.7356], ["Si", 0.3552, 0.4209, 0.9354], ["Al", 0.6582, 0.1487, 0.9197], ["Si", 0.7353, 0.4042, 0.4948], ["O", 0.315, 0.2749, 0.825], ["Si", 0.0458, 0.3891, 0.803], ["Al", 0.3291, 0.9112, 0.9323], ["Al", 0.3825, 0.0775, 0.5388], ["N", 0.6668, 0.292, 0.7491], ["Si", 0.4399, 0.8219, 0.8182], ["Si", 0.9952, 0.9777, 0.5689], ["O", 0.8407, 0.8075, 0.6215], ["Si", 0.5122, 0.7756, 0.5525], ["N", 0.2461, 0.6781, 0.5437], ["N", 0.6137, 0.8886, 0.57], ["Si", 0.8948, 0.0396, 0.7019], ["Al", 0.1855, 0.1963, 0.6513], ["N", 0.8195, 0.8439, 0.8852], ["Si", 0.8926, 0.3318, 0.922], ["Si", 0.3629, 0.8375, 0.4825], ["Al", 0.5133, 0.3526, 0.7606], ["N", 0.9925, 0.6301, 0.5107], ["O", 0.8243, 0.2803, 0.6002], ["Si", 0.2438, 0.6373, 0.665], ["Al", 0.7905, 0.126, 0.8551], ["N", 0.7963, 0.2325, 0.8994], ["N", 0.3987, 0.9727, 0.8244], ["N", 0.3985, 0.8974, 0.4334], ["Al", 0.1245, 0.7817, 0.7773], ["Si", 0.6608, 0.6167, 0.589], ["Si", 0.5496, 0.9671, 0.671], ["N", 0.3902, 0.2483, 0.7481], ["N", 0.2281, 0.2299, 0.4663], ["Si", 0.4513, 0.1979, 0.6244], ["N", 0.0816, 0.3918, 0.5554], ["Si", 0.2746, 0.376, 0.4827], ["Si", 0.9887, 0.5919, 0.6664], ["Si", 0.7438, 0.7561, 0.6584], ["O", 0.3811, 0.3729, 0.9864], ["O", 0.2409, 0.514, 0.6932], ["O", 0.3488, 0.7419, 0.6832], ["N", 0.205, 0.6361, 0.7621], ["O", 0.8808, 0.4126, 0.5052], ["O", 0.786, 0.0769, 0.4958], ["Si", 0.7667, 0.5276, 0.8675], ["Al", 0.2352, 0.0186, 0.8284], ["Al", 0.9696, 0.9182, 0.8588], ["Si", 0.9175, 0.0157, 0.4999], ["N", 0.1093, 0.3723, 0.8531], ["Si", 0.2643, 0.2596, 0.7777], ["O", 0.6627, 0.5355, 0.9724], ["Al", 0.6982, 0.1785, 0.7102], ["N", 0.9293, 0.2879, 0.7929], ["Si", 0.0332, 0.5106, 0.864], ["Al", 0.8468, 0.9289, 0.7754], ["Al", 0.9929, 0.1349, 0.788], ["N", 0.3372, 0.7106, 0.8325], ["N", 0.8989, 0.4707, 0.8916], ["Si", 0.6983, 0.7574, 0.8672], ["N", 0.0388, 0.2208, 0.6264], ["O", 0.7144, 0.8402, 0.7745], ["N", 0.8277, 0.1541, 0.6732], ["O", 0.7736, 0.0393, 0.735], ["O", 0.2418, 0.1631, 0.5424], ["Si", 0.8943, 0.1564, 0.6265], ["N", 0.1631, 0.3793, 0.7662], ["N", 0.2465, 0.7451, 0.4609], ["Al", 0.2286, 0.3026, 0.5688], ["N", 0.4547, 0.9564, 0.714], ["N", 0.2286, 0.1087, 0.6957], ["Al", 0.8556, 0.7254, 0.5157], ["O", 0.7425, 0.0181, 0.9487], ["N", 0.9894, 0.9899, 0.9095], ["O", 0.972, 0.4961, 0.6296], ["N", 0.7593, 0.6544, 0.832], ["O", 0.5148, 0.7136, 0.9552], ["N", 0.3093, 0.2703, 0.6212], ["N", 0.4968, 0.7628, 0.501], ["Al", 0.4976, 0.3078, 0.537], ["N", 0.1054, 0.8994, 0.5927], ["O", 0.5541, 0.2958, 0.5978], ["N", 0.2984, 0.9409, 0.5172], ["N", 0.9916, 0.5332, 0.8139], ["O", 0.6687, 0.3429, 0.5381], ["Al", 0.363, 0.6185, 0.7846], ["N", 0.5029, 0.1627, 0.5133], ["N", 0.8597, 0.3757, 0.9742], ["O", 0.0611, 0.7018, 0.9664], ["N", 0.6633, 0.8658, 0.6871], ["N", 0.3679, 0.3939, 0.4388], ["N", 0.4908, 0.5064, 0.7819], ["N", 0.6054, 0.0984, 0.4303], ["N", 0.1188, 0.6301, 0.8798], ["N", 0.7024, 0.2951, 0.4614], ["O", 0.7156, 0.4824, 0.6005], ["Si", 0.5033, 0.9437, 0.6034], ["N", 0.542, 0.6128, 0.4328], ["Si", 0.1522, 0.5118, 0.7353], ["N", 0.3583, 0.8725, 0.9861], ["N", 0.9984, 0.0435, 0.7405], ["Al", 0.395, 0.1253, 0.7109], ["Si", 0.8625, 0.9217, 0.928], ["N", 0.8961, 0.0296, 0.821], ["Al", 0.243, 0.8349, 0.5647], ["N", 0.3468, 0.4019, 0.533], ["N", 0.3151, 0.2966, 0.9083], ["N", 0.6331, 0.088, 0.8665], ["N", 0.8731, 0.0345, 0.5956], ["O", 0.7072, 0.427, 0.8333], ["N", 0.8731, 0.8651, 0.9781], ["Si", 0.2288, 0.2791, 0.8656], ["Al", 0.5972, 0.8526, 0.7405], ["N", 0.4016, 0.8253, 0.5909], ["N", 0.8438, 0.6542, 0.6794], ["N", 0.2139, 0.8902, 0.7434], ["N", 0.4535, 0.7725, 0.7645], ["N", 0.9002, 0.8882, 0.5331], ["Al", 0.782, 0.363, 0.7838], ["O", 0.9541, 0.7854, 0.777], ["N", 0.4331, 0.0051, 0.9052], ["Al", 0.1616, 0.0979, 0.4975], ["N", 0.1304, 0.8657, 0.8348], ["Al", 0.7801, 0.8951, 0.5782], ["O", 0.0235, 0.0834, 0.5332], ["Al", 0.1554, 0.6614, 0.4985], ["Al", 0.1677, 0.6543, 0.9322], ["Si", 0.6055, 0.6626, 0.4756], ["O", 0.9597, 0.9375, 0.6739], ["Al", 0.9929, 0.3664, 0.6022], ["N", 0.6247, 0.6847, 0.6343], ["Al", 0.3842, 0.1473, 0.9291], ["N", 0.2501, 0.5238, 0.9537], ["N", 0.1365, 0.4751, 0.4749], ["Si", 0.5801, 0.5914, 0.9364], ["N", 0.1765, 0.1202, 0.7836], ["N", 0.239, 0.0572, 0.9536], ["Al", 0.8463, 0.5423, 0.7186], ["N", 0.0088, 0.5172, 0.713], ["N", 0.6698, 0.6215, 0.8966], ["O", 0.1813, 0.1292, 0.8707], ["O", 0.8845, 0.8793, 0.4241], ["N", 0.744, 0.7379, 0.4704]]}, "definitions": "The barrier for holes is the channel's valence edge less the insulator's, and that for electrons is the insulator's conduction edge less the channel's. By our own rule, the glass's valence edge passes over one filled level for every 20 anions, which in oxides usually puts it 0.2 to 0.7 eV under the highest, and with nitrogen can put it further. Its conduction edge passes over up to as many empty levels that are spread over fewer than ten atoms.", "run_times": ["r²SCAN and HSE06 on the channel's crystal in our DFT code (8 atoms): 26 s on 16 vCPUs (Intel Xeon).", "melt, quench and vibrations of the glass with PET-MAD, 6 runs (133 atoms): 2,702 to 4,675 s each on 4 vCPUs (AMD EPYC).", "r²SCAN relaxation of the glass in our DFT code, 6 runs (133 atoms): 99 to 335 s each on 16 vCPUs (AMD EPYC, Intel Xeon).", "levels of the glass in our DFT code, once with HSE06 and twice with dielectric-dependent PBE0, 6 runs (133 atoms): 157 to 650 s each on 16 vCPUs (AMD EPYC, Intel Xeon).", "melt and quench of the insulator on the channel with PET-MAD, 10 runs (256 atoms): 1,063 to 1,541 s each on 16 vCPUs (AMD EPYC, Intel Xeon).", "r²SCAN relaxation of the stack in our DFT code, 10 runs (256 atoms): 133 to 268 s each on 16 vCPUs (Intel Xeon)."]}